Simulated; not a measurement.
{"title": "On bare β-Ga₂O₃(010), one Ga atom takes 3 Cl and then 1 PMe₃", "sort": "ligand addition", "process": "A model of a step in thermal atomic layer etching. Materials and reagents are varied systematically, so this pair needn't be a known or workable etch.", "surface": "bare β-Ga₂O₃(010). The reacting atom is one of the top Ga atoms, chosen for its low coordination. It starts with 3 O as neighbours.", "notation": "Each energy is that of its equation's right side less the left, so it's negative where energy is released. What isn't in square brackets is a gas. PMe₃ is trimethylphosphine.", "series": [{"series": "On oxides, a metal atom takes 3 Cl and then 1 PMe₃", "what_changes": "the surface", "here": "bare β-Ga₂O₃(010)"}, {"series": "On bare β-Ga₂O₃(010), one Ga atom takes 3 Cl and then 1 of a neutral base", "what_changes": "the ligand", "here": "PMe₃"}, {"series": "On bare β-Ga₂O₃(010), one Ga atom takes 3 Cl and then one PMe₃ after another", "what_changes": "their number", "here": 1}], "method": {"slab": "The slab was cut from the bulk crystal, with 6 planes, of which the lowest 2 are held. Its back is bare and relaxed. For this record DFT relaxed all but the 40 held atoms of the slab's 120 (Ga₄₈O₇₂), in a periodic cell of 11.59 by 12.21 Å at 104° (1.37 nm²) that is 27.5 Å high.", "dft": "Plane-wave PAW DFT in our DFT code, with a cutoff of 570 eV (around which the plane waves fade out), the Γ point alone, Gaussian smearing of 0.02 eV and a dipole correction. Each gas is one molecule in a box, at the same cutoff. Structures were converged on r²SCAN+rVV10's own forces, to 0.03 eV/Å unless a doubt says otherwise, by our optimiser, in which a learned potential only chooses the next point. Each energy is then a single point with a search for lower electronic states, magnetic ones included. The values in HSE06-D3(BJ), rev-vdW-DF2, RPBE and ωB97M-V are such single points on r²SCAN+rVV10's structures, and not those methods' own minima or saddles. RPBE has no dispersion term, so can put a state that dispersion binds, as it does a large adsorbed molecule, far too high.", "search": "Each changed surface was searched with the potential PET-MAD-S 1.6, learned from r²SCAN without spin, with D3(BJ) added, in 576 to 768 relaxations from random starts, short hot dynamics, ligands placed anew, hops of anions and hops of protons. Only forms in which every ligand is whole and bonded to the reacting atom, and no other metal atom has moved by over 1.6 Å, were counted. Those counts include a deeper search, from new starts and with more moves of anions, for the surface with 3 Cl on its Ga atom and 3 H on its O atoms, the surface with 3 Cl and 1 PMe₃ on its Ga atom and 3 H on its O atoms and the surface without its Ga atom and with 3 H in its place. Some of its starts had the Cl and OH where other ligands' searches had put them. The vacancy was also searched without the limit on moves, which gained 0.1 eV at most. Molecules' shapes and spins were searched with the learned potential OrbMol-v2. DFT relaxed the lowest one or few of each, and its own lowest is given. A lower form may exist.", "crystal": "The bulk crystal is Ga₂O₃ in the space group C2/m, relaxed in r²SCAN+rVV10, with a 7×7×4 mesh of k-points."}, "known_errors": ["This sort of step hasn't been checked against measurements on surfaces.", "A search with twice the effort and another seed led DFT to a form of one of the changed surfaces over 0.1 eV lower in 11 of 46 repeated cases (by up to 1.33 eV). Those repeats were made without any deeper search. On halides, slabs with 1.5 to 2.1 times the atoms changed 12 cases' energies by 0.076 eV on average (2.1% of their mean size), and by at most 0.22. VASP, on the same structures and where it found the same total moments, changed 26 cases' energies by 0.035 eV on average (1.3% of their mean size), and by at most 0.18. A finer k-mesh changed 24 cases' energies by 0.007 eV on average (0.2% of their mean size), and by at most 0.08.", "With two or more ligands on the atom, one search alone can miss a far lower form. ", "Molecules and crystals passed our check of the changes between like cases, against measured or tabulated enthalpies, which include the vibrations that these energies lack. r²SCAN+rVV10's mean errors, with their shares of the enthalpies' mean size, were 0.17 eV (5%) for 19 sublimations of halides, 0.10 eV (9%) for 13 gaseous dimers and adducts, 0.31 eV (33%) for 9 gas reactions that each exchange two to four F for Cl (half of it from InF₃ alone) and 0.33 eV (35%) for 4 reactions that form gaseous acetylacetonates. In the first two groups its values mostly lie above the enthalpies. On r²SCAN+rVV10's structures the four shares were 4, 8, 50 and 52% in HSE06-D3(BJ); 11, 10, 39 and 46% in rev-vdW-DF2; 43, 42, 41 and 53% in RPBE; 4, 5, 35 and 24% in ωB97M-V.", "Energies are electronic ones, extrapolated to no smearing, with no zero-point, thermal or entropy terms and no spin–orbit coupling. They hold for this slab and coverage, and the slab's size wasn't varied for this case.", "These are differences between minima. No barrier was calculated, nor any decomposition of the ligands, and each gas is the one written molecule, though some would condense or form larger ones."], "values": [{"quantity": "energy to take up the last ligand", "definition": "[the surface with 3 Cl on its Ga atom and 3 H on its O atoms] + PMe₃ → [the surface with 3 Cl and 1 PMe₃ on its Ga atom and 3 H on its O atoms]", "eV": {"r²SCAN+rVV10": -1.12, "HSE06-D3(BJ)": -1.13, "rev-vdW-DF2": -1.02, "RPBE": -0.29, "ωB97M-V": -1.07}, "agreement": "The 4 methods with dispersion agree on the sign, and span 0.11 eV, or 10% of r²SCAN+rVV10's value. RPBE, without dispersion, has the same sign as r²SCAN+rVV10."}, {"quantity": "energy for the atom to leave with its ligands", "definition": "[the surface with 3 Cl and 1 PMe₃ on its Ga atom and 3 H on its O atoms] → [the surface without its Ga atom and with 3 H in its place] + GaCl₃(PMe₃)", "eV": {"r²SCAN+rVV10": 3.23, "HSE06-D3(BJ)": 3.24, "rev-vdW-DF2": 2.68, "RPBE": 0.85, "ωB97M-V": 3.21}, "agreement": "The 4 methods with dispersion agree on the sign, and span 0.56 eV, or 17% of r²SCAN+rVV10's value. RPBE, without dispersion, has the same sign as r²SCAN+rVV10."}, {"quantity": "energy of the whole removal from this site", "definition": "[the starting surface] + 3 HCl + PMe₃ → [the surface without its Ga atom and with 3 H in its place] + GaCl₃(PMe₃)", "eV": {"r²SCAN+rVV10": -5.61, "HSE06-D3(BJ)": -5.67, "rev-vdW-DF2": -5.21, "RPBE": -5.1, "ωB97M-V": -5.44}, "agreement": "The 4 methods with dispersion agree on the sign, and span 0.46 eV, or 8% of r²SCAN+rVV10's value. RPBE, without dispersion, has the same sign as r²SCAN+rVV10."}, {"quantity": "energy of the whole removal from the bulk crystal", "definition": "[one Ga atom's share of the bulk crystal] + 3 HCl + PMe₃ → GaCl₃(PMe₃) + 1.5 H₂O", "eV": {"r²SCAN+rVV10": -1.63, "HSE06-D3(BJ)": -1.8, "rev-vdW-DF2": -1.68, "RPBE": -2.18, "ωB97M-V": -1.51}, "agreement": "The 4 methods with dispersion agree on the sign, and span 0.29 eV, or 18% of r²SCAN+rVV10's value. RPBE, without dispersion, has the same sign as r²SCAN+rVV10."}], "notes": ["In the search for the surface with 3 Cl on its Ga atom and 3 H on its O atoms, the learned potential met a form 0.38 eV below its own lowest, in which a ligand was no longer bonded to the reacting atom, and which DFT didn't calculate. That form was passed over, so the state may be metastable.", "With 3 Cl, 1 of the surface's own O has changed site. That state's energy includes this, on which the methods can differ much.", "With 3 Cl, the Ga atom has moved 3.7 Å from its site, and is already partly removed.", "In the search for the surface with 3 Cl and 1 PMe₃ on its Ga atom and 3 H on its O atoms, the learned potential met a form 0.84 eV below its own lowest, in which a ligand broke up or bonded to another atom than a metal's, and which DFT didn't calculate. That form was passed over, so the state may be metastable.", "With 3 Cl and 1 PMe₃, 2 of the surface's own O have changed site. That state's energy includes this, on which the methods can differ much.", "With 3 Cl and 1 PMe₃, the Ga atom has moved 4.2 Å from its site, and is already partly removed.", "With 3 Cl and 1 PMe₃, a ligand is mainly bonded to a neighbouring Ga atom.", "Around the vacancy, 1 of the surface's own O has changed site. That state's energy includes this, on which the methods can differ much."], "states": {"about": "All of these are r²SCAN+rVV10's, unless a key names another method. An atom's number is its place in the cell, and a bonded neighbour is any atom within about 1.3 times the sum of the covalent radii. A slab's gap and edges are those of the whole thin slab at its k-points, surface states and underside included, so they aren't the material's own. Where a molecule has no bound empty level, its LUMO is a state of its box. The dipole is the whole cell's, and is positive where its positive end is on top. Numbers differ from state to state. Positions are those of the reacting atom, its ligands and their bonded neighbours, or of the atoms around a vacancy, with the vacuum along +z.", "each": [{"state": "the starting surface", "formula": "Ga₄₈O₇₂", "bonded_neighbours_Å": {"Ga104": "O111 1.73, O116 1.79, O98 1.83"}, "bonds_that_tie_it_to_the_surface_Å": {"Ga104": [1.73, 1.79, 1.83]}, "bader_charges_e": {"Ga104": 1.85}, "gap_eV": {"r²SCAN+rVV10": 1.92, "HSE06-D3(BJ)": 3.11}, "band_edges_from_the_vacuum_eV": {"r²SCAN+rVV10": {"highest_filled": -6.41, "lowest_empty": -4.48}, "HSE06-D3(BJ)": {"highest_filled": -7.19, "lowest_empty": -4.08}}, "dipole_e_Å": 0.0, "positions_Å": "O98 4.44 11.78 12.22; Ga104 4.29 10.41 13.43; O111 2.68 9.92 13.80; O116 5.84 9.57 13.76"}, {"state": "the surface with 3 Cl on its Ga atom and 3 H on its O atoms", "formula": "Ga₄₈H₃O₇₂Cl₃", "other_starts_relaxed_by_dft_lie_higher_by_eV": [0.0, 0.07, 1.61, 1.69, 1.82, 1.85], "bonded_neighbours_Å": {"Ga104": "O112 1.86, O116 1.97, Cl126 2.23, Cl125 2.30, Cl123 2.35", "H121": "O111 0.97", "H122": "O98 0.97", "H124": "O118 1.02"}, "bonds_that_tie_it_to_the_surface_Å": {"Ga104": [1.86, 1.97]}, "ligands'_bonds_to_metal_atoms_Å": ["Cl: Cl123–Ga103 2.58, Cl123–Ga104 2.35", "Cl: Cl125–Ga102 2.33, Cl125–Ga104 2.30", "Cl: Cl126–Ga104 2.23, Cl126–Ga108 2.65"], "rise_from_its_starting_place_Å": 1.65, "bader_charges_e": {"Ga104": 1.8, "Cl123": -0.63, "Cl125": -0.58, "Cl126": -0.59, "sum over the ligands": -1.79}, "gap_eV": {"r²SCAN+rVV10": 2.03, "HSE06-D3(BJ)": 3.22}, "dipole_e_Å": -0.04}, {"state": "the surface with 3 Cl and 1 PMe₃ on its Ga atom and 3 H on its O atoms", "formula": "Ga₄₈PC₃H₁₂O₇₂Cl₃", "other_starts_relaxed_by_dft_lie_higher_by_eV": [0.0, 0.04, 0.11, 1.37, 1.42, 1.48, 1.69], "bonded_neighbours_Å": {"Ga104": "O116 1.84, O112 1.85, P126 2.36, Cl122 2.51, Cl123 2.71, Cl125 2.72", "H121": "O111 0.96", "H124": "O118 1.04", "H139": "O98 0.99"}, "bonds_that_tie_it_to_the_surface_Å": {"Ga104": [1.84, 1.85]}, "ligands'_bonds_to_metal_atoms_Å": ["Cl: Cl122–Ga104 2.51, Cl122–Ga107 2.47", "Cl: Cl123–Ga102 2.22, Cl123–Ga104 2.71", "Cl: Cl125–Ga103 2.30, Cl125–Ga104 2.72", "PMe₃: P126–Ga104 2.36"], "rise_from_its_starting_place_Å": 1.87, "bader_charges_e": {"Ga104": 1.7, "Cl122": -0.67, "Cl123": -0.63, "Cl125": -0.65, "P126": 1.84, "sum over the ligands": -1.56}, "gap_eV": {"r²SCAN+rVV10": 2.05, "HSE06-D3(BJ)": 3.23}, "band_edges_from_the_vacuum_eV": {"r²SCAN+rVV10": {"highest_filled": -5.06, "lowest_empty": -3.01}, "HSE06-D3(BJ)": {"highest_filled": -5.9, "lowest_empty": -2.67}}, "dipole_e_Å": 1.03, "positions_Å": "O98 4.42 11.81 12.23; Ga102 7.12 12.94 13.81; Ga103 10.43 10.91 14.02; Ga104 7.89 9.40 15.30; Ga107 11.39 7.77 13.53; O111 12.07 11.87 14.83; O112 8.64 10.05 13.74; O116 6.29 8.58 14.93; O118 6.00 5.80 13.74; H121 11.73 12.34 15.60; Cl122 9.88 7.89 15.47; Cl123 6.38 11.64 15.44; H124 7.02 5.72 13.93; Cl125 9.64 11.31 16.14; P126 7.53 8.93 17.59; C127 8.88 9.25 18.74; C128 7.18 7.16 17.69; C129 6.06 9.76 18.24; H130 9.78 8.78 18.37; H131 8.63 8.85 19.73; H132 9.05 10.32 18.81; H133 6.32 6.94 17.05; H134 8.04 6.60 17.32; H135 6.96 6.87 18.72; H136 6.24 10.83 18.28; H137 5.23 9.57 17.57; H138 5.83 9.38 19.24; H139 5.38 11.72 12.44"}, {"state": "PMe₃", "formula": "PC₃H₉", "bader_charges_e": {"P1": 1.6}}, {"state": "the surface without its Ga atom and with 3 H in its place", "formula": "Ga₄₇H₃O₇₂", "other_starts_relaxed_by_dft_lie_higher_by_eV": [0.09, 0.23], "bonded_neighbours_Å": {"H120": "O98 0.98", "H121": "O110 0.97", "H122": "O115 0.97", "O98": "H120 0.98, Ga64 1.88, Ga88 1.96", "O115": "H122 0.97, Ga107 1.87, Ga86 2.17", "Ga85": "O99 1.89, O71 1.91, O93 1.95, O75 1.95, O114 1.97", "Ga88": "O109 1.82, O70 1.94, O98 1.96, O96 1.98, O113 2.21", "Ga86": "O111 1.84, O72 1.92, O94 2.00, O100 2.02, O115 2.17", "Ga101": "O109 1.77, O112 1.84, O99 1.89, O110 1.98", "O110": "H121 0.97, Ga103 1.92, Ga101 1.98", "Ga103": "O111 1.78, O97 1.87, O114 1.88, O110 1.92"}, "gap_eV": {"r²SCAN+rVV10": 1.98, "HSE06-D3(BJ)": 3.16}, "dipole_e_Å": 0.21, "positions_Å": "Ga85 4.27 -1.89 12.07; Ga86 -1.05 -1.86 12.46; Ga88 6.83 1.89 12.49; O98 7.34 0.01 12.24; Ga101 4.10 1.10 13.76; Ga103 1.73 -1.05 13.75; O110 2.80 0.09 14.86; O115 -2.55 -2.35 13.94; H120 8.28 -0.10 12.50; H121 2.26 0.84 15.15; H122 -1.97 -2.25 14.71"}, {"state": "GaCl₃(PMe₃)", "formula": "GaPC₃H₉Cl₃", "bonded_neighbours_Å": {"Ga1": "Cl2 2.17, Cl4 2.17, Cl3 2.17, P5 2.36"}, "bader_charges_e": {"Ga1": 1.52, "Cl2": -0.62, "Cl3": -0.62, "Cl4": -0.62, "P5": 1.8}, "homo_lumo_gap_eV": {"r²SCAN+rVV10": 6.07, "HSE06-D3(BJ)": 6.67}, "positions_Å": "Ga1 7.66 9.72 7.60; Cl2 9.22 10.58 6.37; Cl3 6.14 8.63 6.51; Cl4 6.91 11.02 9.15; P5 8.79 8.02 8.80; C6 10.14 8.69 9.80; C7 7.69 7.15 9.93; C8 9.51 6.79 7.70; H9 9.74 9.43 10.49; H10 10.85 9.20 9.14; H11 10.66 7.91 10.34; H12 8.22 6.37 10.48; H13 7.26 7.87 10.63; H14 6.87 6.71 9.36; H15 8.71 6.34 7.10; H16 10.03 6.01 8.26; H17 10.21 7.28 7.02"}, {"state": "HCl", "formula": "HCl", "bonded_neighbours_Å": {"H1": "Cl2 1.28"}, "bader_charges_e": {"H1": 0.29, "Cl2": -0.29}}, {"state": "H₂O", "formula": "H₂O", "bonded_neighbours_Å": {"H1": "O2 0.96"}, "bader_charges_e": {"H1": 0.57, "O2": -1.14}}]}, "run_times": ["r²SCAN+rVV10 relaxation in our DFT code, with the learned potential PET-MAD choosing the steps, 22 runs (120 to 139 atoms): 49 to 198 s each on 16 vCPUs (AMD EPYC, Intel Xeon).", "r²SCAN+rVV10 single point in our DFT code, with a search for lower electronic states, 22 runs (120 to 139 atoms): 66 to 282 s each on 16 vCPUs (AMD EPYC, Intel Xeon).", "search for low forms with the learned potential PET-MAD and D3(BJ), 21 runs (122 to 150 atoms): 727 to 3,601 s each on 16 vCPUs (AMD EPYC, Intel Xeon).", "search for low forms with the learned potential PET-MAD and D3(BJ) (120 atoms): 2,287 s on 32 vCPUs (AMD EPYC).", "rev-vdW-DF2 single point in our DFT code, with a search for lower electronic states, 5 runs (120 to 139 atoms): 42 to 87 s each on 16 vCPUs (AMD EPYC, Intel Xeon).", "RPBE single point in our DFT code, with a search for lower electronic states, 5 runs (120 to 139 atoms): 30 to 106 s each on 16 vCPUs (AMD EPYC, Intel Xeon).", "HSE06-D3(BJ) single point in our DFT code, with a search for lower electronic states, 2 runs (120 to 122 atoms): 12 to 14 s each on one H200.", "ωB97M-V single point in our DFT code, with a search for lower electronic states, 2 runs (120 to 122 atoms): 27 to 41 s each on one H200.", "HSE06-D3(BJ) single point in our DFT code, with a search for lower electronic states, 2 runs (126 to 139 atoms): 613 to 652 s each on 16 vCPUs (Intel Xeon).", "ωB97M-V single point in our DFT code, with a search for lower electronic states, 2 runs (126 to 139 atoms): 1,811 to 2,681 s each on 16 vCPUs (Intel Xeon).", "search for a molecule's low forms with the learned potential OrbMol-v2, 4 runs (2 to 17 atoms): 8 to 45 s each on 8 vCPUs (AMD EPYC).", "r²SCAN+rVV10 relaxation of a molecule in our DFT code, with the learned potential OrbMol-v2 choosing the steps, 4 runs (2 to 17 atoms): 13 to 82 s each on 16 vCPUs (AMD EPYC, Intel Xeon).", "r²SCAN+rVV10 single point of a molecule in our DFT code, with a search for lower electronic states, 4 runs (2 to 17 atoms): 32 to 124 s each on 8 vCPUs (AMD EPYC, Intel Xeon).", "rev-vdW-DF2 single point of a molecule in our DFT code, with a search for lower electronic states, 4 runs (2 to 17 atoms): 18 to 53 s each on 8 vCPUs (AMD EPYC, Intel Xeon).", "RPBE single point of a molecule in our DFT code, with a search for lower electronic states, 4 runs (2 to 17 atoms): 9 to 39 s each on 8 vCPUs (AMD EPYC, Intel Xeon).", "HSE06-D3(BJ) single point of a molecule in our DFT code, with a search for lower electronic states, 3 runs (2 to 13 atoms): 17 to 32 s each on 8 vCPUs (AMD EPYC).", "ωB97M-V single point of a molecule in our DFT code, with a search for lower electronic states, 3 runs (2 to 13 atoms): 60 to 83 s each on 8 vCPUs (AMD EPYC).", "ωB97M-V single point in our DFT code, with a search for lower electronic states (122 atoms): 35 s on one H100.", "HSE06-D3(BJ) single point of a molecule in our DFT code, with a search for lower electronic states (17 atoms): 69 s on 16 vCPUs (Intel Xeon).", "ωB97M-V single point of a molecule in our DFT code, with a search for lower electronic states (17 atoms): 213 s on 16 vCPUs (Intel Xeon).", "HSE06-D3(BJ) single point in our DFT code, with a search for lower electronic states (122 atoms): 21 s on one H100.", "r²SCAN+rVV10 single point of the bulk crystal in our DFT code, with a search for lower electronic states (10 atoms): 12 s on 16 vCPUs (AMD EPYC).", "rev-vdW-DF2 single point of the bulk crystal in our DFT code, with a search for lower electronic states (10 atoms): 10 s on 16 vCPUs (AMD EPYC).", "RPBE single point of the bulk crystal in our DFT code, with a search for lower electronic states (10 atoms): 10 s on 16 vCPUs (AMD EPYC).", "HSE06-D3(BJ) single point of the bulk crystal in our DFT code, with a search for lower electronic states (10 atoms): 19 s on one H100.", "ωB97M-V single point of the bulk crystal in our DFT code, with a search for lower electronic states (10 atoms): 25 s on one H100."]}